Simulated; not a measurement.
{"formula": "NaAg2PSe4", "space_group": "I-42m", "property": "electric field gradients and quadrupole couplings", "method": {"name": "r²SCAN+rVV10", "program": "dft", "known_error": "In our tests on 74 crystals, 83 quadrupole couplings of various elements lay typically 10% from the measured ones, and within 25% four times in five, though small ones can be far off."}, "notes": ["The gradients are for atoms at rest. Vzz is the tensor's principal value of largest size. A coupling is the size of eQVzz/h, for the isotope's tabulated quadrupole moment Q (Stone, IAEA, INDC(NDS)-0833, 2021).", "The remaining notes are on the crystal's structure and ground state.", "r²SCAN+rVV10 puts Cu's and Ag's filled d levels too high, so such a compound's gap is typically 0.6 to 1.1 eV too narrow, and can close."], "values": {"sites": {"Na": {"Vzz_1e21_V_per_m2": 0.39, "asymmetry": 0.0, "Vzz_axis": "along c", "isotope": "23Na", "quadrupole_coupling_size_MHz": 0.979, "highest_NQR_line_MHz": 0.489}, "Ag": {"Vzz_1e21_V_per_m2": 7.53, "asymmetry": 0.0}, "P": {"Vzz_1e21_V_per_m2": 0.72, "asymmetry": 0.0}, "Se": {"Vzz_1e21_V_per_m2": 44.3, "asymmetry": 0.36}}}, "structure": {"cell": {"a": 6.784, "c": 8.635}, "sites": [["Na", "2a", 0, 0, 0], ["Ag", "4d", 0, 0.5, 0.25], ["P", "2b", 0, 0, 0.5], ["Se", "8i", 0.1939, 0.1939, 0.3598]], "relaxed_in": "r²SCAN+rVV10", "starting_structure": "a calculated one from the Open Quantum Materials Database"}, "ground_state": {"method": "r²SCAN+rVV10", "program": "dft", "energy_above_hull_meV_per_atom": 32, "magnetic_order": "none"}, "run_times": {"this_property": ["r²SCAN+rVV10 single point with electric field gradients (8 atoms, 192 k-points): 20 s on 4 vCPUs (Intel Xeon)."]}}